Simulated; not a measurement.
{"formula": "BaNd2CuO5", "space_group": "P4/mbm", "property": "relaxed structure and ground state", "method": {"name": "revPBE", "program": "our DFT code", "in_general": "The crystal is relaxed with density functional theory in our DFT code, a plane-wave PAW code, using revPBE, a GGA functional, with spin. DFT starts from a learned potential's guess (PET-MAD or PET-OMat) where that lies near the starting structure, and from the starting structure too where the guess goes far. A few collinear magnetic orders are tried wherever a moment survives, and the relaxation keeps the starting symmetry unless such an order lowers it. All this is at 0 K, for perfectly ordered crystals, without zero-point energy, spin–orbit coupling, a Hubbard U or long-range dispersion forces.", "caveats": ["Holding 4f in the core can leave false steps in formation energy against La and Lu, which keep it in the valence. We haven't measured them in revPBE. A frozen 4f shell overstates the lanthanides' contraction. In our r²SCAN tests against measured cells, insulators' volumes were typically 2% too large with Pr or Nd and 1 to 2% too small with Dy to Tm, against 0.5% too large with Y, La or Lu.", "Our PAW files hold the 4f electrons of Nd in the core, as those of a trivalent ion, so its 4f moments and levels are left out unless a method treats that shell by name."]}, "notes": ["Nd is calculated as trivalent, with its 4f electrons held in the core, so their moment and levels are left out. Its PAW file is pslibrary's, regenerated by Quantum ESPRESSO 7.5's atomic code with an added f projector that was set by agreement with VASP.", "Holding 4f in the core can leave false steps in formation energy against La and Lu, which keep it in the valence. We haven't measured them in revPBE. A frozen 4f shell overstates the lanthanides' contraction. In our r²SCAN tests against measured cells, insulators' volumes were typically 2% too large with Pr or Nd and 1 to 2% too small with Dy to Tm, against 0.5% too large with Y, La or Lu."], "structure": {"cell": {"a": 6.813, "c": 5.92}, "sites": [["Ba", "2a", 0, 0, 0], ["Nd", "4h", 0.1737, 0.6737, 0.5], ["Cu", "2d", 0, 0.5, 0], ["O", "2b", 0, 0, 0.5], ["O", "8k", 0.3611, 0.8611, 0.2431]], "relaxed_in": "revPBE", "starting_structure": "a measured one from the Crystallography Open Database", "before_relaxation": {"space_group": "P4/mbm", "cell": {"a": 6.703, "c": 5.819}, "sites": [["Ba", "2a", 0, 0, 0], ["Nd", "4h", 0.1739, 0.6739, 0.5], ["Cu", "2d", 0, 0.5, 0], ["O", "2b", 0, 0, 0.5], ["O", "8k", 0.362, 0.862, 0.237]]}}, "values": {"volume_Å3_per_atom": 15.26, "density_g_per_cm3": 6.88, "formation_energy_eV_per_atom": -2.402, "band_gap_eV": 0.97, "least_direct_gap_eV": 0.99, "magnetic_order_without_4f_moments": "antiferromagnetic", "net_spin_moment_without_4f_moments_μB_per_formula_unit": 0.0, "largest_atomic_spin_moment_without_4f_moments_μB": 0.55}, "measured": ["Measured at an unlisted temperature: a = 6.703 Å and c = 5.819 Å (Monatshefte für Chemie 117, 465, 1986; COD 2002119). The relaxed volume is 5.1% larger. In the measured cell, the relaxed fractional coordinates put every atom within 0.04 Å of its measured place."], "notes_on_the_results": {"notes": ["Relaxed BaNd₂CuO₅: space group P4/mbm, 18 atoms in the primitive cell, 15.26 Å³ per atom, 6.88 g/cm³", "Neighbours: Ba has 10 O (2 at 2.96 and 8 at 3.00 Å). Nd has 8 O (2 at 2.36, 2 at 2.52 and 4 at 2.63 Å). Cu has 4 O at 1.96 Å [CuO₄ square, angles 86 to 94°]. O1 has 4 Nd at 2.52 Å and 2 Ba at 2.96 Å. O2 has 1 Cu at 1.96 Å, 3 Nd (1 at 2.36 and 2 at 2.63 Å) and 2 Ba at 3.00 Å. The shortest Nd–Nd distance is 3.35 Å, Nd–Cu 3.40 Å, Ba–Cu 3.41 Å and Ba–Nd 3.89 Å.", "Formation energy: −2.402 eV per atom, from bcc Ba (space group Im-3m), double hcp Nd (space group P6_3/mmc), fcc Cu (space group Fm-3m) and O₂ molecules.", "Magnetism: undecided, since the lowest states are too close to rank with confidence. One has a net moment of 1.0 μB per formula unit, and the results here are for another, which is antiferromagnetic, with no net moment. Spins are opposed in all of the Cu–Cu pairs at 4.82 Å and in all at 5.92 Å. The moments within atomic spheres, whose radii are about 0.4 of each atom's shortest bond and so grow with it, are Cu ±0.55, O2 ±0.10 μB. Nd's 4f moment is left out, since its 4f electrons are held in the core.", "This is the lowest state found from nine collinear starts. On the structure relaxed from parallel spins, rougher runs with fewer k-points give the states these energies in meV per Cu, by the share of Cu–Cu pairs that are opposed: this order (all at 4.82 Å, all at 5.92 Å and none at 6.81 Å), −0.5; parallel, 0; half at 4.82 Å, all at 5.92 Å and all at 6.81 Å, +0.3; half at 4.82 Å, all at 5.92 Å and half at 6.81 Å, +0.3. With the full k-points, and relaxed only where that promised a gain, this state lies 0.5 meV per Cu below parallel spins. This order promised next to none, so its structure is the one to which the parallel start relaxed. The gap depends on the order: in revPBE and on the same k-points, the other state, with a net moment of 1.0 μB per formula unit, has a gap that is 0.12 eV narrower. The list leaves out further states, from +0.7 up.", "Band gap (revPBE): 0.97 eV, indirect. The least direct gap is 0.99 eV. That is in the zone of the magnetic cell, which is twice as large as the crystal's primitive cell and folds its bands."]}, "run_times": {"this_calculation": ["The learned potential PET-OMat, first guess at the structure, which DFT may not use (18 atoms): 7 s on 4 vCPUs (AMD EPYC).", "Our DFT code, revPBE single point, 14 runs: from 4 s (18 atoms, 48 k-points, light settings) to 65 s (36 atoms, 24 k-points, spin-polarised, light settings) on 4 vCPUs, summing to 5.2 min.", "Our DFT code, revPBE single point (36 atoms, 64 k-points, spin-polarised): 23 s on 16 vCPUs (Intel Xeon).", "Our DFT code, revPBE relaxation (18 atoms, 72 k-points, spin-polarised, 7 steps): 29 s on 16 vCPUs (AMD EPYC).", "Our DFT code, revPBE single point with band energies, 2 runs (36 atoms, 64 k-points, spin-polarised): 28 s (bands at 34 k-points) and 31 s (bands at 44 k-points) on 16 vCPUs (AMD EPYC).", "Together these used 51 vCPU-minutes."]}}